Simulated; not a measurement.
{"formula": "SrLa2MgN", "space_group": "P4/mmm", "property": "optical response and colour of a metal", "method": {"name": "r²SCAN+rVV10", "program": "dft", "known_error": "In our tests on 21 metals, its reflectance near 633 nm missed the measured one by 4 percentage points in the median, but by 19 to 28 in copper, TiN and AuAl₂, and in an earlier test by 38 in VN."}, "notes": ["The spectrum is that of independent particles, without local fields or spin–orbit coupling. The free electrons' damping isn't calculated, but taken as 0.1 eV. The transitions between bands are smeared by 0.1 eV, and their lifetimes, which would smooth peaks and dips, are left out.", "A reflectance is a flat surface's at normal incidence, and the colour is that of its mirror reflection in daylight. They and ε are means over polarisations. The film is free-standing and has that mean ε, and the sunlight is AM1.5G. The sphere is far smaller than the wavelength, and a value for a range is a mean over photon energy. The dip is the lowest clear local minimum from 390 to 750 nm, and its place is only rough.", "r²SCAN+rVV10 misplaces the f levels of La, so the transitions from or to them are unreliable.", "The lowest plasmon is taken as the first energy at which ε₁ rises through zero with an ε₂ under 2, or under 5 if that zero is sharp. The strongest peak of energy loss can lie far higher. Over 8 eV ε₁ often grazes zero, so the plasmon can be many eV wide, and another zero could have counted. Its energy hasn't been tested against measurement."], "values": {"unscreened_plasma_energy_of_free_electrons_eV": 3.07, "least_unscreened_plasma_energy_over_polarisations_eV": 3.01, "polarisation_of_plasmon_and_onset": "none, as they are those of the mean ε", "lowest_plasmon_eV": 10.39, "interband_onset_eV": null, "reflectance_percent": {"450 nm": 47, "550 nm": 49, "633 nm": 49, "650 nm": 48}, "permittivity_at_633_nm": {"ε1": -0.89, "ε2": 14}, "dip_in_reflectance": {"wavelength_nm": 480, "reflectance_percent": 45}, "interband_ε2": {"0.5 eV": 51, "0.75 eV": 36, "1 eV": 13, "1.25 eV": 8.5, "1.5 eV": 16, "2 eV": 13, "3 eV": 6.2, "5 eV": 4.4}, "plasmonic_quality_−ε1/ε2_at_633_nm": 0.06, "colour_CIELAB": {"L*": 75, "a*": 1, "b*": 1, "C*": 1}, "sunlight_absorbed_by_an_opaque_piece_percent": 48, "daylight_through_a_10_nm_film_percent": 37, "width_of_hyperbolic_range_eV": 0.0, "absorption_of_a_small_sphere_in_water_um2_per_um3": {"400 to 700 nm": 28, "700 to 1350 nm": 9.8}, "mean_interband_ε2_from_800_to_2500_nm": 23}, "structure": {"cell": {"a": 5.12, "c": 5.424}, "sites": [["Sr", "1a", 0, 0, 0], ["La", "2e", 0, 0.5, 0.5], ["Mg", "1c", 0.5, 0.5, 0], ["N", "1b", 0, 0, 0.5]], "relaxed_in": "r²SCAN+rVV10", "starting_structure": "a calculated one from the Alexandria database"}, "ground_state": {"method": "r²SCAN+rVV10", "program": "dft", "energy_above_hull_meV_per_atom": 91, "magnetic_order": "none"}, "notes_on_the_results": {"notes": ["The free electrons' plasma energy is 3.07 eV (3.1 across c and 3.0 along c). The mean ε₁ first rises through zero at 1.26 eV, but with an ε₂ of 9.1 that is too damped to count as a plasmon. The lowest zero that is sharp, or has little loss, is the plasmon at 10.39 eV. By axis, the lowest plasmons are: none under 8 eV (a zero at 1.24 eV is too damped) across c and 6.33 eV (a zero at 1.32 eV is too damped) along c.", "Up to 8 eV, the mean ε₂ of the transitions between bands has local peaks of 16 at 1.6 eV, 5.7 at 4.7 eV and 3.9 at 6.8 eV. It is already over 1 at 0.3 eV, the lowest energy that is looked at, so no onset is given. A clear window, in which it stays under 1 just above the plasmon, is looked for only where the plasmon lies under 5 eV.", "At 633 nm, depending on the polarisation, it reflects 47% across c and 52% along c, a contrast of 5 points.", "Between 0.5 and 5 eV, a small sphere of it in water absorbs with its most prominent peak at 3.24 eV, where its cross-section for each volume is 67 μm² per μm³ and ε is −2.6 + 4.2i for the polarisation that absorbs most. By 5 eV that cross-section has risen further, to 91. The sphere's plasmon needs ε₁ near −3.5 and a small ε₂.", "From 6.80 eV to 8 eV, the highest that is looked at, ε₁ is negative for one polarisation and positive for another, and that is the widest of several such stretches. But to count as hyperbolic it has to be larger in size than ε₂ in both, and no such range is 0.05 eV wide. Within that stretch it comes nearest at 7.92 eV, where ε is −1.8 + 2.3i across c and 1.2 + 1.7i along c."]}, "run_times": {"this_property": ["r²SCAN+rVV10 single point with independent-particle optics (5 atoms, 400 k-points, 100-point k-mesh for the optics, 94 bands, k·p interpolation between the k-points): 48 s on 4 vCPUs (Intel Xeon)."]}}